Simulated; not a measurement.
{"formula": "Y2Ni3PdAs4", "space_group": "P-4m2", "property": "optical response and colour of a metal", "method": {"name": "r²SCAN", "program": "dft", "known_error": "In our tests on 21 metals, its reflectance near 633 nm missed the measured one by 4 percentage points in the median, but by 19 to 28 in copper, TiN and AuAl₂, and in an earlier test by 38 in VN."}, "notes": ["The spectrum is that of independent particles, without local fields or spin–orbit coupling. The free electrons' damping isn't calculated, but taken as 0.1 eV. The transitions between bands are smeared by 0.1 eV, and their lifetimes, which would smooth peaks and dips, are left out.", "A reflectance is a flat surface's at normal incidence, and the colour is that of its mirror reflection in daylight. They and ε are means over polarisations. The film is free-standing and has that mean ε, and the sunlight is AM1.5G. The sphere is far smaller than the wavelength, and a value for a range is a mean over photon energy.", "The lowest plasmon is taken as the first energy at which ε₁ rises through zero with an ε₂ under 2, or under 5 if that zero is sharp. The strongest peak of energy loss can lie far higher. Over 8 eV ε₁ often grazes zero, so the plasmon can be many eV wide, and another zero could have counted. Its energy hasn't been tested against measurement."], "values": {"unscreened_plasma_energy_of_free_electrons_eV": 3.91, "least_unscreened_plasma_energy_over_polarisations_eV": 3.11, "polarisation_of_plasmon_and_onset": "across c", "lowest_plasmon_eV": 17.62, "interband_onset_eV": null, "reflectance_percent": {"450 nm": 48, "550 nm": 50, "633 nm": 49, "650 nm": 49}, "permittivity_at_633_nm": {"ε1": 1.4, "ε2": 16}, "interband_ε2": {"0.5 eV": 53, "0.75 eV": 49, "1 eV": 36, "1.25 eV": 24, "1.5 eV": 18, "2 eV": 16, "3 eV": 11, "5 eV": 8.7}, "colour_CIELAB": {"L*": 76, "a*": -2, "b*": 1, "C*": 2}, "sunlight_absorbed_by_an_opaque_piece_percent": 44, "daylight_through_a_10_nm_film_percent": 27, "width_of_hyperbolic_range_eV": 0.0, "absorption_of_a_small_sphere_in_water_um2_per_um3": {"400 to 700 nm": 17, "700 to 1350 nm": 6.5}, "mean_interband_ε2_from_800_to_2500_nm": 34}, "structure": {"cell": {"a": 4.202, "c": 9.382}, "sites": [["Y", "2g", 0, 0.5, 0.2544], ["Ni", "1a", 0, 0, 0], ["Ni", "2g", 0, 0.5, 0.6141], ["Pd", "1b", 0.5, 0.5, 0], ["As", "1c", 0.5, 0.5, 0.5], ["As", "1d", 0, 0, 0.5], ["As", "2g", 0, 0.5, 0.8596]], "relaxed_in": "r²SCAN", "starting_structure": "a calculated one from the Alexandria database"}, "ground_state": {"method": "r²SCAN", "program": "dft", "energy_above_hull_meV_per_atom": 58, "magnetic_order": "none"}, "notes_on_the_results": {"notes": ["The free electrons' plasma energy is 3.91 eV (4.3 across c and 3.1 along c). The plasmon is given for light polarised across c, where the crystal conducts best. That polarisation's ε₁ first rises through zero at 1.77 eV, but with an ε₂ of 18 that is too damped to count as a plasmon. The lowest zero that is sharp, or has little loss, is the plasmon at 17.62 eV.", "Up to 8 eV, the mean ε₂ of the transitions between bands has a local peak of 8.4 at 6.5 eV. For light polarised across c, the ε₂ of the transitions between bands is already over 1 at 0.3 eV, the lowest energy that is looked at, so no onset is given. A clear window, in which it stays under 1 just above the plasmon, is looked for only where the plasmon lies under 5 eV.", "At 633 nm, depending on the polarisation, it reflects 51% across c and 45% along c, a contrast of 5 points by the unrounded values.", "The absorption of a small sphere of it in water has no strong, clear peak between 0.5 and 5 eV, but rises to 55 μm² per μm³ by 5 eV. The sphere's plasmon needs ε₁ near −3.5 and a small ε₂.", "From 4.58 eV to 5.76 eV, ε₁ is negative for one polarisation and positive for another, and that is the widest of several such stretches. But to count as hyperbolic it has to be larger in size than ε₂ in both, and no such range is 0.05 eV wide. Within that stretch it comes nearest at 5.44 eV, where ε is −1.2 + 6.7i across c and 1.2 + 6.7i along c."]}, "run_times": {"this_property": ["r²SCAN single point with independent-particle optics (10 atoms, 384 k-points, 192-point k-mesh for the optics, 158 bands, k·p interpolation between the k-points): 1.7 min on 4 vCPUs (AMD EPYC)."]}}